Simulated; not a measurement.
{"formula": "CaVRh2", "space_group": "P4/mmm", "property": "magnetic ground state among collinear orders", "method": {"name": "r²SCAN", "program": "dft", "known_error": "On metals of V to Ni other than oxides and halides in our tests, it told rightly whether a magnet has a net moment or is an antiferromagnet in 82 of 96, made strong magnets' net moments 14% too large on average, and gave moments to 13 of 22 that have no magnetic order. Its competing phases and elements may have used any of our builds. Put on one zero, their energies agreed within 0.13 meV per atom in nine of ten, but about one magnetic run in fifty ended in another state."}, "notes": ["The moments are spins alone, and a site's is that within a sphere whose radius is about 0.4 of its atom's shortest bond.", "Moments that are too large can reverse the polarisation's sign, as they do in iron.", "In our tests r²SCAN made most magnetic metals' net moments too large, a few by over half. A weak moment can be several times too large, and even a large one may not be real."], "caution": "Some of these results are doubtful; see the notes after them.", "values": {"magnetic_order": "ferromagnetic", "kind_of_order_is_decided_in_this_method": true, "net_moment_μB_per_formula_unit": 0.78, "magnetisation_T": 0.14, "site_moments_μB": {"V": 0.64}, "spin_polarisation_at_fermi_level_percent": -3, "list_of_orders": [{"order": "parallel spins", "energy_meV_per_magnetic_atom": 0}, {"order": "spins opposed in none of the V–V pairs at 3.03 Å and half at 7.24 Å", "energy_meV_per_magnetic_atom": 11.0}, {"order": "spins opposed in all of the V–V pairs at 3.03 Å and none at 7.24 Å", "energy_meV_per_magnetic_atom": 15.7}, {"order": "spins opposed in all of the V–V pairs at 3.03 Å and all at 7.24 Å", "energy_meV_per_magnetic_atom": 23}]}, "structure": {"cell": {"a": 3.026, "c": 7.236}, "sites": [["Ca", "1a", 0, 0, 0], ["V", "1b", 0, 0, 0.5], ["Rh", "2h", 0.5, 0.5, 0.3047]], "relaxed_in": "r²SCAN", "starting_structure": "a calculated one from the Alexandria database"}, "ground_state": {"method": "r²SCAN", "program": "dft", "energy_above_hull_meV_per_atom": 48}, "notes_on_the_results": {"notes": ["By their coarse meshes of k-points, the list's energies can be several meV off.", "The polarisation is averaged over about 0.1 eV, and is negative since it favours the minority spin.", "This is the lowest state found from nine collinear starts. The list's distances and energies, per V, are from rougher runs with fewer k-points, on the structure relaxed from parallel spins. With the two compared states relaxed and with the full k-points, the best other state of short period (spins opposed in all of the pairs at 3.03 Å and none at 7.24 Å) lies 13.3 meV per V higher. An order that turns over less often, as with two layers up and two down, or unevenly, as with one spin in four, lies closer to parallel spins, at +11.0 meV per V with the full k-points, but isn't counted as the best other state. The list leaves out further states, from +24 up."]}}